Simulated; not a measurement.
{"formula": "TiPt", "space_group": "Pmma", "property": "magnetic ground state among collinear orders", "method": {"name": "r²SCAN", "program": "dft", "known_error": "On metals with no moment on V to Ni or in an f shell in our tests, it told rightly whether a magnet has a net moment or is an antiferromagnet in 4 of 7, gave moments to 7 of 18 that have no magnetic order, and made weak magnets' moments several times too large."}, "notes": ["The moments are spins alone, and a site's is that within a sphere whose radius is about 0.4 of its atom's shortest bond.", "The values with spin–orbit coupling rest on a further run, with no atom moved and the spins started along c. All the others leave it out.", "A real form can lie above another if it is made at high pressure or temperature. DFT can also misrank two forms, as r²SCAN puts rutile above anatase, and hcp Co above bcc."], "caution": "Some of these results are doubtful; see the notes after them.", "values": {"magnetic_order": "antiferromagnetic", "kind_of_order_is_decided_in_this_method": false, "net_moment_μB_per_formula_unit": 0.0, "site_moments_μB": {"Ti": [0.33, -0.33]}, "with_spin_orbit": {"sizes_of_spin_moments_μB": {"Ti": 0.31}}, "without_it_on_the_same_k_points": {"sizes_of_spin_moments_μB": {"Ti": 0.32}}, "list_of_orders": [{"order": "the ground state's order (spins opposed in none of the Ti–Ti pairs at 3.01 Å and all at 3.72 Å)", "energy_meV_per_magnetic_atom": -3.1}, {"order": "parallel spins (0.2 μB on Ti)", "energy_meV_per_magnetic_atom": -0.5}, {"order": "no moments", "energy_meV_per_magnetic_atom": 0}]}, "structure": {"cell": {"a": 4.594, "b": 2.774, "c": 4.854}, "sites": [["Ti", "2e", 0.25, 0, 0.1992], ["Pt", "2f", 0.25, 0.5, 0.687]], "relaxed_in": "r²SCAN", "starting_structure": "a calculated one from the Materials Project"}, "ground_state": {"method": "r²SCAN", "program": "dft", "energy_above_hull_meV_per_atom": 7}, "notes_on_the_results": {"notes": ["By their coarse meshes of k-points, the list's energies can be several meV off.", "The crystal lies 7 meV per atom above another structure of this formula, one built by analogy in space group P2_1/m.", "The magnetic order is undecided, since the lowest states are too close to rank with confidence. The values are for one of them. Spins are parallel out to 3.00 Å, and opposed in all of the Ti–Ti pairs at 3.72 Å and in none at 4.09 Å. The spins form (001) layers 1.9 to 2.9 Å apart, two up and two down. DFT often gives a metal weak moments that the real one lacks, so this one's may not be real.", "This is the lowest state found from nine collinear starts. The list's distances and energies, per Ti, are from rougher runs with fewer k-points, on the structure relaxed from parallel spins. With the two compared states relaxed and with the full k-points, this state lies 3.2 meV per Ti below parallel spins."]}}